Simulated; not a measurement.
{"material": "amorphous SiO₂/largely crystalline HfO₂ with an oxide layer of 50% Ag and 50% Dy", "family": "dipole layers between amorphous silica and largely crystalline hafnia", "design": {"dopant": "Ag", "codopant": "Dy", "share": 50}, "added_cations_1e14_per_cm2": {"Ag": 3.63, "Dy": 3.63}, "method": "Learned potentials made this structure. NEP89 quenched the two films, and PET-MAD relaxed them, and then, with every mass set to 25 u, melted the middle of the stack at 5000 K, held it at 3200 K for 4.5 ps, cooled it to 1400 K in 9 ps and then to 100 K, and relaxed it. r²SCAN in our DFT code at 500 eV (PAW, Γ point, dipole correction) then relaxed it for up to 12 steps, towards 0.12 eV/Å. Atoms tagged 0 stayed where the potentials put them, and those tagged 2 moved as one body. The undoped stacks' and crystalline oxides' values were calculated beforehand in our DFT code, with the same PAW files. A threshold shift is the vacuum step of a blank, which is the same stack with a layer of HfO₂, less this stack's. The learned potential is poor for open 4f shells, so it melted Y in place of Dy, and only the DFT relaxation tells the two apart. There Dy is trivalent, with its 4f electrons held in the core, so their levels are left out of the gap.", "check_against_measurements": "This method missed its check: for six elements, differences between mean shifts were 0.32 V off, where 0.25 was allowed and predicting no change gives 0.44. That supports a large change's direction, and not its size. The other quantities are unchecked. No measured shift was compared for Ag. Measured with Dy alone, in other stacks: about −0.25 V from a 1 nm cap, of which an unknown share reached the interface (Van Elshocht et al., Journal of Vacuum Science and Technology B 27, 209, 2009).", "limits": "There is no silicon channel, gate metal or fixed charge, and the layer was put at the interface by hand. The potentials have no explicit long-range electrostatics. PET-MAD's energies favour large dipoles more than r²SCAN's do, so it probably exaggerates differences between layers. The slab's free faces can set its gap. The melt's height is fixed by an assumed volume for each oxide, which the added thickness mostly repeats.", "note": "This is one small glass. Its step scatters from glass to glass by 0.6 to 1.2 V, depending on the layer, so only the mean of many is a prediction. A state's shares are as our DFT code divides it among the atoms, and another division would give other shares.", "caution": "Some of these results are doubtful; see the notes after them.", "zero_of_the_shifts": "The blank only adds HfO₂ to HfO₂, which should shift nothing, yet its vacuum step lies 0.26 ± 0.05 V from that of the stack with no layer, for an unknown cause. So the zero of these shifts is unsure by about that much, and those from the blank were mostly more negative than the measured ones.", "threshold_shift_of_all_cells_V": {"mean": -0.834, "standard_error": 0.084, "cells": 120, "mean_from_the_stack_with_no_layer": -0.566}, "r2SCAN": {"vacuum_step_hafnia_less_silica_eV": -0.932, "slab_gap_eV": 2.231, "highest_filled_state_shares": {"Si": 0.01, "O": 0.48, "Hf": 0.01, "Dy": 0.02, "Ag": 0.49}, "lowest_empty_state_shares": {"Si": 0.03, "O": 0.39, "Hf": 0.02, "Dy": 0.02, "Ag": 0.54}, "threshold_shift_V": -0.547, "largest_force_left_eV_per_angstrom": 0.104, "dopants": {"Ag": {"effective_coordination_number": 3.19, "oxygen_bond_angstrom": 2.297, "share_of_its_oxygens_on_Si": 0.71, "share_of_its_oxygens_on_Hf": 0.29}, "Dy": {"effective_coordination_number": 4.97, "oxygen_bond_angstrom": 2.256, "share_of_its_oxygens_on_Si": 0.5, "share_of_its_oxygens_on_Hf": 0.5}}, "Si_O_Si_bridges": 44, "oxygens_on_one_Si": 8, "O_O_bonds": 0}, "structure_from_the_learned_potentials": {"cell_angstrom": [10.5, 10.5, 29.0], "elements": "Si O Si O O O O O O Si O O Si O O O Si O O O Si O O O Si O O O O O Si O Si Si Si Si Si Si O O O O O Si Si O O O Si O O Si O Si Si O O Si O Si O O O O Si O O O O O Si O O Hf O O O O O O O O Hf Hf O Hf O O Hf O O O O O O O O O Hf Hf Hf Hf Hf Hf Hf O Hf O O O O O Hf Hf Hf Hf O O O Hf O O O Hf O O O Hf O O O O O Hf Hf O O O O Hf O Hf O O Dy Ag O O Ag Dy O O Ag Ag O Dy O O Dy O", "tags": "0010100110000100011111110000010100001110001101101101011001100100011011102112212211121121212121122212121112211112112122112222112222121221121212211111111111111111", "positions_angstrom": [[4.132, 8.754, 6.158], [2.688, 8.373, 5.456], [0.178, 9.745, 13.017], [7.721, 10.191, 6.519], [0.5, 5.731, 12.668], [3.812, 10.216, 6.766], [1.936, 1.716, 6.276], [4.218, 2.798, 10.443], [6.374, 9.428, 10.763], [5.612, 3.394, 6.87], [0.353, 2.418, 8.366], [10.269, 0.332, 6.872], [8.254, 7.881, 8.693], [9.453, 2.637, 10.558], [8.756, 3.938, 8.128], [3.432, 5.638, 8.576], [9.342, 2.672, 8.959], [2.074, 1.559, 11.08], [3.027, 6.692, 12.329], [6.729, 3.739, 10.908], [4.342, 6.715, 11.246], [4.692, 5.219, 10.676], [8.365, 2.477, 12.832], [1.389, 6.569, 10.309], [0.407, 1.832, 6.828], [3.043, 1.366, 8.545], [9.001, 9.326, 8.676], [4.945, 4.82, 6.446], [0.233, 7.231, 5.777], [0.737, 8.36, 12.271], [9.237, 6.753, 6.216], [3.717, 7.637, 10.061], [8.638, 3.799, 6.501], [2.546, 6.866, 9.201], [3.883, 5.871, 7.021], [1.753, 7.31, 6.303], [1.341, 6.892, 11.919], [6.838, 2.771, 12.225], [4.2, 0.204, 10.777], [9.83, 2.774, 6.0], [2.514, 5.866, 6.126], [5.71, 3.415, 8.474], [0.472, 2.45, 12.776], [1.898, 1.611, 12.718], [7.04, 8.724, 6.3], [6.155, 3.396, 13.541], [1.545, 0.114, 13.264], [8.46, 1.379, 8.481], [5.365, 3.843, 10.021], [9.743, 0.27, 12.047], [4.424, 7.41, 7.046], [10.29, 5.673, 14.183], [5.634, 8.903, 5.496], [7.051, 8.129, 11.445], [9.672, 1.908, 11.99], [9.16, 6.843, 7.839], [8.917, 5.226, 5.788], [3.38, 1.437, 10.143], [7.895, 7.413, 10.208], [3.354, 1.25, 6.977], [6.888, 8.104, 7.821], [0.792, 6.544, 15.115], [7.098, 3.296, 6.204], [4.581, 2.198, 6.466], [8.854, 0.055, 7.632], [3.027, 2.347, 13.588], [6.388, 1.365, 11.632], [1.863, 7.658, 7.923], [7.802, 8.443, 12.79], [5.719, 7.189, 11.916], [5.54, 10.48, 11.69], [8.114, 7.74, 5.553], [9.373, 1.506, 23.49], [7.008, 8.585, 18.054], [8.278, 5.073, 19.846], [6.564, 1.504, 23.54], [9.374, 5.008, 23.487], [5.592, 8.527, 19.687], [1.634, 3.255, 21.728], [4.13, 8.505, 23.491], [8.299, 8.46, 19.779], [0.184, 1.708, 19.146], [1.797, 8.51, 18.442], [0.168, 10.253, 23.116], [5.786, 10.214, 17.772], [4.35, 3.142, 19.337], [4.124, 1.511, 23.486], [5.518, 4.857, 19.304], [8.002, 1.506, 22.017], [3.023, 1.414, 19.868], [4.165, 6.754, 21.531], [3.098, 10.095, 18.003], [9.38, 8.507, 23.49], [5.854, 6.886, 17.845], [3.12, 6.939, 17.936], [4.121, 5.008, 23.491], [6.563, 5.004, 23.541], [4.159, 3.262, 21.531], [6.928, 1.417, 17.885], [5.418, 6.755, 23.117], [7.009, 5.213, 17.915], [2.753, 5.006, 22.015], [9.386, 3.268, 19.411], [9.689, 6.739, 19.387], [4.505, 6.767, 19.414], [6.884, 3.256, 21.727], [0.171, 6.755, 23.112], [0.309, 8.483, 19.824], [2.872, 4.781, 16.153], [8.242, 1.513, 19.84], [0.555, 10.047, 17.842], [9.41, 3.254, 21.533], [2.0, 5.219, 17.958], [1.863, 1.224, 18.085], [8.001, 5.006, 22.016], [4.521, 10.247, 19.451], [9.413, 10.254, 21.533], [1.315, 5.006, 23.538], [8.449, 6.763, 17.774], [9.637, 10.274, 19.387], [1.314, 1.504, 23.544], [6.57, 8.507, 23.542], [6.888, 10.254, 21.725], [5.414, 3.256, 23.114], [7.455, 8.55, 16.003], [5.294, 2.747, 17.457], [6.889, 6.757, 21.73], [5.421, 10.254, 23.115], [1.638, 10.256, 21.728], [4.164, 10.252, 21.534], [0.582, 6.971, 17.782], [9.414, 6.757, 21.53], [9.9, 4.172, 14.696], [2.757, 8.506, 22.017], [2.75, 1.506, 22.017], [2.696, 3.204, 18.094], [3.009, 5.114, 19.794], [1.64, 6.757, 21.723], [0.221, 4.779, 18.986], [0.164, 3.254, 23.117], [8.327, 10.284, 17.923], [8.006, 8.506, 22.018], [1.321, 8.504, 23.54], [3.079, 8.474, 19.98], [3.802, 2.89, 15.804], [6.576, 6.522, 14.338], [7.279, 1.377, 15.81], [5.586, 1.512, 19.612], [3.034, 6.11, 14.53], [7.846, 3.366, 15.129], [6.691, 4.925, 16.004], [5.478, 10.086, 13.236], [4.041, 4.149, 12.825], [0.721, 2.768, 15.416], [2.177, 1.524, 16.167], [7.371, 9.942, 14.399], [8.138, 3.304, 17.769], [8.896, 6.458, 14.386], [9.628, 7.814, 15.91], [9.829, 9.491, 14.37]]}, "structure_after_r2SCAN": {"cell_angstrom": [10.5, 10.5, 29.0], "elements": "Si O Si O O O O O O Si O O Si O O O Si O O O Si O O O Si O O O O O Si O Si Si Si Si Si Si O O O O O Si Si O O O Si O O Si O Si Si O O Si O Si O O O O Si O O O O O Si O O Hf O O O O O O O O Hf Hf O Hf O O Hf O O O O O O O O O Hf Hf Hf Hf Hf Hf Hf O Hf O O O O O Hf Hf Hf Hf O O O Hf O O O Hf O O O Hf O O O O O Hf Hf O O O O Hf O Hf O O Dy Ag O O Ag Dy O O Ag Ag O Dy O O Dy O", "tags": "0010100110000100011111110000010100001110001101101101011001100100011011102112212211121121212121122212121112211112112122112222112222121221121212211111111111111111", "positions_angstrom": [[4.132, 8.754, 6.158], [2.688, 8.373, 5.456], [0.233, 9.672, 12.879], [7.721, 10.191, 6.519], [0.624, 5.56, 12.56], [3.812, 10.216, 6.766], [1.936, 1.716, 6.276], [4.223, 2.771, 10.448], [6.403, 9.333, 10.68], [5.612, 3.394, 6.87], [0.353, 2.418, 8.366], [10.269, 0.332, 6.872], [8.254, 7.881, 8.693], [9.461, 2.646, 10.549], [8.756, 3.938, 8.128], [3.432, 5.638, 8.576], [9.342, 2.672, 8.959], [2.04, 1.485, 10.958], [3.072, 6.678, 12.27], [6.675, 3.718, 11.014], [4.367, 6.713, 11.192], [4.709, 5.217, 10.619], [8.383, 2.4, 12.785], [1.406, 6.506, 10.275], [0.407, 1.832, 6.828], [3.043, 1.366, 8.545], [9.001, 9.326, 8.676], [4.945, 4.82, 6.446], [0.233, 7.231, 5.777], [0.747, 8.262, 12.179], [9.237, 6.753, 6.216], [3.731, 7.649, 10.025], [8.638, 3.799, 6.501], [2.546, 6.866, 9.201], [3.883, 5.871, 7.021], [1.753, 7.31, 6.303], [1.396, 6.804, 11.883], [6.809, 2.623, 12.228], [4.239, 0.177, 10.748], [9.83, 2.774, 6.0], [2.514, 5.866, 6.126], [5.71, 3.415, 8.474], [0.499, 2.35, 12.73], [1.929, 1.525, 12.59], [7.04, 8.724, 6.3], [6.076, 3.004, 13.608], [1.612, 0.016, 13.114], [8.46, 1.379, 8.481], [5.369, 3.816, 10.032], [9.775, 0.204, 11.932], [4.424, 7.41, 7.046], [10.54, 5.564, 14.115], [5.634, 8.903, 5.496], [7.075, 8.04, 11.387], [9.695, 1.843, 11.931], [9.16, 6.843, 7.839], [8.917, 5.226, 5.788], [3.405, 1.406, 10.12], [7.903, 7.315, 10.161], [3.354, 1.25, 6.977], [6.888, 8.104, 7.821], [1.089, 6.544, 14.881], [7.098, 3.296, 6.204], [4.581, 2.198, 6.466], [8.854, 0.055, 7.632], [3.134, 2.254, 13.337], [6.508, 1.276, 11.432], [1.863, 7.658, 7.923], [7.92, 8.33, 12.673], [5.738, 7.156, 11.884], [5.615, 10.424, 11.594], [8.114, 7.74, 5.553], [9.783, 1.204, 23.155], [7.36, 8.292, 17.831], [8.683, 4.773, 19.519], [6.974, 1.202, 23.205], [9.784, 4.706, 23.152], [5.959, 8.244, 19.399], [2.044, 2.953, 21.393], [4.539, 8.203, 23.156], [8.697, 8.171, 19.495], [0.572, 1.395, 18.764], [2.191, 8.203, 18.083], [0.578, 9.951, 22.781], [6.181, 9.944, 17.501], [4.722, 2.841, 19.015], [4.534, 1.209, 23.151], [5.895, 4.557, 19.016], [8.411, 1.204, 21.682], [3.41, 1.089, 19.519], [4.575, 6.452, 21.196], [3.495, 9.788, 17.639], [9.79, 8.205, 23.155], [6.235, 6.593, 17.584], [3.516, 6.634, 17.565], [4.531, 4.707, 23.156], [6.973, 4.702, 23.206], [4.569, 2.96, 21.196], [7.309, 1.129, 17.653], [5.828, 6.453, 22.782], [7.394, 4.948, 17.69], [3.163, 4.704, 21.68], [9.806, 2.965, 19.079], [10.094, 6.444, 19.074], [4.859, 6.476, 19.093], [7.294, 2.954, 21.392], [0.581, 6.453, 22.777], [0.709, 8.215, 19.476], [3.263, 4.46, 15.825], [8.642, 1.202, 19.486], [0.942, 9.725, 17.444], [9.82, 2.952, 21.198], [2.383, 4.902, 17.64], [2.272, 0.925, 17.698], [8.411, 4.704, 21.681], [4.882, 9.966, 19.127], [9.823, 9.952, 21.198], [1.724, 4.704, 23.203], [8.818, 6.527, 17.496], [10.053, 9.977, 19.038], [1.724, 1.202, 23.209], [6.98, 8.205, 23.207], [7.297, 9.952, 21.39], [5.823, 2.954, 22.779], [7.663, 8.267, 15.759], [5.666, 2.42, 17.173], [7.299, 6.455, 21.395], [5.831, 9.952, 22.78], [2.047, 9.954, 21.393], [4.574, 9.95, 21.199], [0.974, 6.636, 17.515], [9.824, 6.455, 21.195], [10.237, 4.083, 14.742], [3.166, 8.205, 21.682], [3.16, 1.204, 21.682], [3.052, 2.922, 17.832], [3.394, 4.851, 19.468], [2.05, 6.455, 21.388], [0.619, 4.458, 18.684], [0.574, 2.952, 22.782], [8.744, 9.925, 17.576], [8.416, 8.204, 21.683], [1.73, 8.202, 23.205], [3.458, 8.169, 19.631], [4.333, 2.642, 15.366], [6.78, 6.446, 14.412], [7.631, 1.134, 15.599], [5.973, 1.225, 19.343], [3.41, 6.177, 14.554], [8.194, 3.135, 15.023], [6.958, 4.638, 15.805], [5.606, 10.069, 13.148], [3.987, 4.184, 12.73], [1.159, 2.699, 15.314], [2.634, 1.318, 15.825], [7.523, 9.782, 14.286], [8.524, 3.036, 17.453], [9.147, 6.335, 14.311], [9.915, 7.778, 15.749], [9.912, 9.446, 14.244]]}, "notes_on_the_results": {"known_limit": "Where our DFT code holds a lanthanide's 4f shell in the core, it uses pslibrary's PAW files with an added f projector. That projector was set by agreement with VASP, so a repeat in VASP isn't wholly independent. "}, "run_times": ["melt and quench of 2 cells with the learned potential PET-MAD, 64 runs (160 atoms): 2,062 to 4,887 s each on 4 vCPUs (AMD EPYC, Intel Xeon).", "r²SCAN relaxation in our DFT code, 120 runs (160 atoms): 135 to 909 s each on 16 vCPUs (AMD EPYC, Intel Xeon).", "HSE06 single point in our DFT code, 3 runs (160 atoms): 547 to 818 s each on 16 vCPUs (AMD EPYC)."]}